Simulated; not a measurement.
{"formula": "HfFe4Au", "space_group": "F-43m", "property": "magnetic ground state among collinear orders", "method": {"name": "r²SCAN", "program": "dft", "known_error": "On metals of V to Ni other than oxides and halides in our tests, it told rightly whether a magnet has a net moment or is an antiferromagnet in 82 of 96, made strong magnets' net moments 14% too large on average, and gave moments to 13 of 22 that have no magnetic order. Its competing phases and elements may have used any of our builds. Put on one zero, their energies agreed within 0.13 meV per atom in nine of ten, but about one magnetic run in fifty ended in another state."}, "notes": ["The moments are spins alone, and a site's is that within a sphere whose radius is about 0.4 of its atom's shortest bond.", "The values with spin–orbit coupling rest on a further run, with no atom moved and the spins started along c. All the others leave it out.", "The polarisation is averaged over about 0.1 eV.", "Moments that are too large can reverse the polarisation's sign, as they do in iron.", "r²SCAN puts the magnetic metals Cr, Fe and Co too low in energy beside many of their compounds, so one that has been made can seem unstable, most of all where that element is among its competing phases.", "In our tests r²SCAN made most magnetic metals' net moments too large, a few by over half. A weak moment can be several times too large, and even a large one may not be real."], "caution": "Some of these results are doubtful; see the notes after them.", "structure": {"cell": {"a": 6.943}, "sites": [["Hf", "4a", 0, 0, 0], ["Fe", "16e", 0.626, 0.626, 0.626], ["Au", "4c", 0.25, 0.25, 0.25]], "relaxed_in": "r²SCAN", "starting_structure": "a calculated one from the Alexandria database"}, "values": {"magnetic_order": "ferrimagnetic", "kind_of_order_is_decided_in_this_method": true, "net_moment_μB_per_formula_unit": 9.18, "magnetisation_T": 1.28, "site_moments_μB": {"Hf": -0.51, "Fe": 2.61, "Au": 0.05}, "spin_polarisation_at_fermi_level_percent": 9, "with_spin_orbit": {"sizes_of_spin_moments_μB": {"Hf": 0.5, "Fe": 2.63}, "net_spin_moment_μB_per_formula_unit": 9.29}, "without_it_on_the_same_k_points": {"sizes_of_spin_moments_μB": {"Hf": 0.51, "Fe": 2.63}, "net_spin_moment_μB_per_formula_unit": 9.27}, "list_of_orders": [{"order": "parallel spins on Fe with Hf opposed", "energy_meV_per_magnetic_atom": 0}, {"order": "spins opposed in none of the Fe–Fe pairs at 2.44 Å and half at 2.47 Å", "energy_meV_per_magnetic_atom": 109}, {"order": "spins opposed in none of the Fe–Fe pairs at 2.44 Å and 2/3 at 2.47 Å", "energy_meV_per_magnetic_atom": 152}, {"order": "spins opposed in half of the Fe–Fe pairs at 2.44 Å and none at 2.47 Å", "energy_meV_per_magnetic_atom": 195}]}, "ground_state": {"method": "r²SCAN", "program": "dft", "energy_above_hull_meV_per_atom": 65}, "notes_on_the_results": {"notes": ["By their coarse meshes of k-points, the list's energies can be several meV off.", "This is the lowest state found from nine collinear starts. The list's distances and energies, per Fe, are from rougher runs with fewer k-points, on the structure relaxed from parallel spins. With the two compared states relaxed and with the full k-points, the best other state whose large spins aren't parallel lies 101 meV per Fe higher. The list leaves out further states, from +210 up."]}}